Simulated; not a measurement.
{"step": "HCOOH* → COOH* + H*", "covered_by": "Me-amd*, 4 in the cell, or 2.5 a nm²", "abbreviations": {"Me-amd": "N,N'-dimethylacetamidinate, C4H9N2"}, "face": "Rh(111)", "about": "Part of a network of reactions for the thermal atomic layer deposition of Rh on itself. The slab was cut from the crystal at rev-vdW-DF2's lattice (a = 3.811 Å), and is 6.6 Å thick, with its lowest 50% of atoms held. In rev-vdW-DF2's tests of this slab with Cl, CO and an adatom, a finer k-mesh than the energies' moved an energy of adsorption by up to 0.01 eV (0.6%), a wider cell (where the site was the same) by 0.04 eV (2.1%), and more held layers by 0.06 eV (3.0%), where the percentages are of those energies' mean size. The clean slab has no moment in rev-vdW-DF2, but r²SCAN+rVV10 has a magnetic state that is 3 meV an atom lower, which isn't used.", "method": "Plane-wave PAW DFT in our DFT code. rev-vdW-DF2 made the structures and vibrations, from starts that learned potentials proposed, and r²SCAN+rVV10, optB88-vdW and RPBE are single points on those structures. optB88-vdW is close kin to rev-vdW-DF2, so their agreement shows little. RPBE has no dispersion, so it binds large fragments too weakly, to the slab and to each other. A star marks what is adsorbed. Energies are electronic, with no zero-point energy unless they say so. PET-MAD ran with D3 dispersion. The slab is Rh100, with its lowest 50 atoms held, in a cell of 1.57 nm² by 25 Å, with a dipole correction. Its k-mesh is 2×2 shifted for structures and 3×3 for energies, which are extrapolated from a Gaussian smearing of 0.2 eV. Each energy had a search for lower electronic states. rev-vdW-DF2's also tested for a magnet, and the other methods have spin only where it found one. In a bond or a structure the slab's atoms are marked (s) and the layer's (l), and z is from the slab's highest atom under the layer alone. Atoms count as bonded within 1.22 times the sum of their covalent radii plus 0.1 Å, and hollows of different stacking aren't told apart. Wavenumbers are with the slab held still, so by the reduced mass the stretch of a bond to one of its atoms is too low, by up to about half where that atom is much the lighter. The layer is held still too, so the stretch of a heavy atom's bond to one of its light atoms can be several times too low. The layer's copies are spectators, and whatever the equation names is added to them. Every structure has that same count, which stay whole on the slab but are arranged anew, and its energy is taken against the layer alone, as its own search arranged it, which needn't be the lowest way. What is added can squeeze the spectators into the rest of a small cell, which can cost more than on a wide face at this coverage. Only a metal atom that is added, bare or in a complex, may bond to spectators, and not if one of its ligands is their like. Any other bond to one counts as another species, and so as another step. Whether such a layer would form, or last at a process's temperature, isn't tested here. Each reactant and product is at its lowest found, in a cell of its own with the whole layer.", "the_layer_alone_in_rev-vdW-DF2": {"copies_by_their_bonds": {"N to 1 Rh (×2)": 4}}, "search": "The learned potential PET-MAD began 18 scans and 40 guesses with the bonds half made, tried tops in 64 further arrangements of the spectators, and refined the lowest. DFT tried 3 of its lowest paths, and a lower one may exist. Moves between sites, of the spectators too, are taken to be faster than the step.", "known_errors": ["Against 15 barriers of small molecules on Ru, Rh, Ir and NiAl, derived from measurements (three are those of functionals that match molecular beams, one of them RPBE), the mean absolute error was 0.41 eV (46% of the mean size) in rev-vdW-DF2, 0.50 (55%) in r²SCAN+rVV10, 0.35 (39%) in optB88-vdW and 0.16 (18%) in RPBE. On average rev-vdW-DF2 put the 7 from the gas 0.56 eV (77%) too low, the 5 splittings on the surface 0.29 eV (31%) too low and the 3 recombinations 0.28 eV (22%) too high. In rev-vdW-DF2, 29 differences between them of over 0.2 eV (0.87 on average) were 58% off, and 86% had the right sign. So rev-vdW-DF2 missed our pass mark (0.2 eV and 25%, with differences under 50% off and 85% right in sign). RPBE met it. Trends between faces are barely tested. No measured case had a halogen, a precursor or a large ligand, or was on Mo or a silicide.", "That check is of clean faces. Among spectators only two values were checked, water's binding among O on Ru and CO's barrier to burning among O on Rh (with 0.44 of a layer, against the measured 0.5), and the mean absolute error was 0.18 eV (20% of the mean size) in rev-vdW-DF2, 0.33 (37%) in r²SCAN+rVV10, 0.18 (21%) in optB88-vdW and 0.27 (30%) in RPBE. These are too few for a pass.", "A lower arrangement may exist. A fragment that is no step's reactant has seldom had such a start.", "Of 161 random states and tops on covered faces, a search twice as long from another seed found one lower by over 0.1 eV for 29 (18%), by 1.12 eV at most, and only a higher one for 25. It found one for 1 of the 2 that had none.", "In 14 random cases with no spin in the narrower cells, VASP's r²SCAN+rVV10 gave the saddles' heights over their two ends within 0.008 eV of this program's on average (1.0% of their mean size), and 0.04 eV at worst."], "outcome": "The top is a saddle that was converged on DFT's forces, with a negative curvature along its mode. DFT relaxations from its two sides gave the structures before and after it. Those could stop at 0.05 eV/Å, so either may be a shelf and no true minimum.", "top_above_the_reactants_eV": {"covered": {"rev-vdW-DF2": 0.4, "r²SCAN+rVV10": 0.24, "optB88-vdW": 0.47, "RPBE": 0.9, "range": "0.66 eV, 131% of their mean size (0.23 eV without RPBE)"}}, "top_above_the_free_molecule_eV": {"covered": {"rev-vdW-DF2": -0.48, "r²SCAN+rVV10": -0.75, "optB88-vdW": -0.52, "RPBE": 0.71, "range": "1.46 eV, 237% of their mean size (0.27 eV without RPBE)", "signs": "differ, but only by RPBE's"}, "clean": {"rev-vdW-DF2": -0.28, "r²SCAN+rVV10": -0.53, "optB88-vdW": -0.28, "RPBE": 0.53}}, "top_above_the_products_eV": {"covered": {"rev-vdW-DF2": 1.11, "r²SCAN+rVV10": 1.24, "optB88-vdW": 1.07, "RPBE": 1.08, "range": "0.17 eV, 15% of their mean size (0.17 eV without RPBE)"}, "clean": {"rev-vdW-DF2": 1.05, "r²SCAN+rVV10": 1.15, "optB88-vdW": 1.0, "RPBE": 1.03}}, "reaction_energy_eV": {"covered": {"rev-vdW-DF2": -0.71, "r²SCAN+rVV10": -1.0, "optB88-vdW": -0.61, "RPBE": -0.18, "range": "0.82 eV, 131% of their mean size (0.39 eV without RPBE)", "signs": "agree"}}, "rise_of_the_top_from_the_clean_face_eV": {"rev-vdW-DF2": -0.2, "r²SCAN+rVV10": -0.22, "optB88-vdW": -0.24, "RPBE": 0.18, "range": "0.42 eV, 200% of their mean size (0.04 eV without RPBE)", "signs": "differ, but only by RPBE's"}, "rates": {"about": "By transition-state theory, at kT/h over the highest in free energy of the top and the two sides, with no tunnelling, diffusion or count of equivalent paths. Where two fragments meet, a constant is per site, and is to be multiplied by both coverages. The adsorbate's atoms vibrate harmonically on a rigid slab, with imaginary modes and those under 50 cm⁻¹ raised to that, which understates the entropy of what is loosely bound. They leave out the layer's own vibrations and the entropy of its arrangements.", "°C": [200, 300, 400], "forward": {"rev-vdW-DF2_zero_point_change_to_the_top_eV": -0.05, "rev-vdW-DF2_prefactor_over_the_top_at_300_°C_per_s": "1.7e+11", "log10_rate_constant_per_s": {"rev-vdW-DF2": [7.5, 8.2, 8.6], "r²SCAN+rVV10": [9.3, 9.6, 9.8], "optB88-vdW": [6.8, 7.6, 8.1], "RPBE": [2.2, 3.8, 4.9], "range": [7.1, 5.8, 4.9], "range_without_RPBE": [2.5, 2.0, 1.7]}}, "backward": {"rev-vdW-DF2_zero_point_change_to_the_top_eV": 0.04, "rev-vdW-DF2_prefactor_over_the_top_at_300_°C_per_s": "1.8e+13", "log10_rate_constant_per_s": {"rev-vdW-DF2": [0.9, 3.1, 4.6], "r²SCAN+rVV10": [-0.4, 2.0, 3.7], "optB88-vdW": [1.4, 3.5, 5.0], "RPBE": [1.3, 3.4, 4.9], "range": [1.8, 1.5, 1.3], "range_without_RPBE": [1.8, 1.5, 1.3]}}, "from_the_gas": {"about": "Of an ideal gas that is trapped at every collision, and then either leaves or takes this step, on 15 sites a nm². It assumes a free way to where the path begins, which may be a ready hole in the layer, so the real chance may be orders of magnitude lower.", "collisions_per_site_and_s_at_10_Pa": [12000.0, 11000.0, 10000.0], "log10_chance_per_collision_if_the_way_in_is_free": {"rev-vdW-DF2": [0.0, -0.2, -0.5], "r²SCAN+rVV10": [0.0, 0.0, 0.0], "optB88-vdW": [0.0, -0.1, -0.3], "RPBE": [-11.6, -10.2, -9.2], "range": [11.6, 10.2, 9.2], "range_without_RPBE": [0.0, 0.2, 0.5]}}}, "in_rev-vdW-DF2": {"apart": {"HCOOH*": "no bond to the slab", "H*": "H to 3 Rh", "COOH*": "O to 1 Rh; C to 1 Rh"}, "along_the_path": {"before": {"eV_against_the_top_on_the_structures_mesh": -0.07, "parting_C2–H3_Å": 1.12, "bonded": "O to 1 Rh; C to 1 Rh"}, "top": {"eV_against_the_top_on_the_structures_mesh": 0.0, "parting_C2–H3_Å": 1.17, "bonded": "O to 1 Rh; C to 1 Rh; H to 1 Rh"}, "after": {"eV_against_the_top_on_the_structures_mesh": -0.76, "parting_C2–H3_Å": 2.35, "bonded": "O to 1 Rh; C to 1 Rh; H to 3 Rh"}}, "at_the_top": {"bonds_to_the_slab_Å": {"O1–Rh(s)": [2.2], "C2–Rh(s)": [2.15], "H3–Rh(s)": [1.99]}, "own_bonds_Å": {"O1–C2": 1.27, "C2–H3": 1.17, "C2–O4": 1.36, "O4–H5": 1.0}, "bader_charge_e": -0.3, "bader_charges_e": {"O1": -1.08, "C2": 1.22, "H3": 0.07, "O4": -1.09, "H5": 0.57}, "work_function_eV": {"the_layer_alone": 3.09, "with_it": 3.19}, "wavenumbers_cm-1": "280i 82 125 164 191 249 619 702 707 1066 1113 1277 1438 2241 3195", "to_the_nearest_spectators_Å": ["H5–N(l) 1.97", "O1–H(l) 2.82", "O4–H(l) 3.06"], "structure_Å": "O1 0.00 0.00 2.01; C2 0.78 -1.01 1.96; H3 1.91 -0.83 1.71; O4 0.56 -2.03 2.83; H5 1.24 -2.72 2.59; Rh(s) -0.01 0.71 -0.07; Rh(s) 1.33 -1.60 -0.03; N(l) 2.82 -3.79 2.08; H(l) -2.39 -1.04 3.09; H(l) -1.09 -4.59 3.17"}}, "notes": ["Some of the clean face's values are from a cell of another width.", "On the clean face, the saddle's mode hardly changes the reacting C–H distance, so it's mainly another motion, such as a turn, a slide or an approach to the slab."], "doubts": ["The barrier to getting through the layer from the gas has no estimate here, and may be what limits this step."], "run_times": ["a search for a fragment's layers with the learned potential PET-MAD (220 atoms): 6,507 s on 16 vCPUs (AMD EPYC).", "anneals by molecular dynamics, and relaxations with a learned potential, and not DFT (160 atoms): 91 s on one shared H100.", "relaxations with a learned potential, and not DFT (160 atoms): 2 s on one shared H100.", "rev-vdW-DF2 relaxation of a slab in our DFT code, 4 runs (160 atoms): 304 to 665 s each on 16 vCPUs (AMD EPYC).", "rev-vdW-DF2 single point on a slab in our DFT code, with a search for lower electronic states, 3 runs (160 to 165 atoms): 145 to 1,406 s each on 16 vCPUs (AMD EPYC, Intel Xeon).", "a search for a fragment's poses with the learned potential PET-MAD (105 atoms): 525 s on 16 vCPUs (AMD EPYC).", "a search for a step's saddles with the learned potential PET-MAD, 2 runs (105 to 165 atoms): 2,205 to 3,023 s each on 16 vCPUs (AMD EPYC, Intel Xeon).", "a search for a fragment's poses among spectators with the learned potential PET-MAD (165 atoms): 1,336 s on 16 vCPUs (Intel Xeon).", "rev-vdW-DF2 search for a saddle and its ends in our DFT code, with the learned potential PET-MAD choosing the steps (165 atoms): 6,856 s on 16 vCPUs (Intel Xeon).", "r²SCAN+rVV10 single point on a slab in our DFT code, with a search for lower electronic states, 2 runs (160 to 165 atoms): 426 to 834 s each on 16 vCPUs (AMD EPYC, Intel Xeon).", "optB88-vdW single point on a slab in our DFT code, with a search for lower electronic states, 2 runs (160 to 165 atoms): 123 to 408 s each on 16 vCPUs (AMD EPYC, Intel Xeon).", "RPBE single point on a slab in our DFT code, with a search for lower electronic states, 2 runs (160 to 165 atoms): 175 to 322 s each on 16 vCPUs (AMD EPYC, Intel Xeon).", "rev-vdW-DF2 force constants of an adsorbate by finite differences in our DFT code (165 atoms): 2,506 s on 16 vCPUs (Intel Xeon)."]}